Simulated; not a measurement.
{"formula": "Cu6Hg3As4S12", "space_group": "R3", "property": "point defect", "of": {"defect": "N on S's site", "site": ["S", "9b", 0.11, 0.3448, 0.7197]}, "method": {"name": "HSE06 supercell at one k-point, with the atoms held where r²SCAN left them after a search in PBEsol, and corrected for its size", "program": "VASP 6.6.1, with our DFT code for the band gap and the permittivities, our DFT code for the step to the valence-band top, and pydefect 0.10.1 for the correction", "known_error": "Only two deep acceptors' levels were checked, which were 0.06 and 0.13 eV deeper than measured. Any check of this hybrid's levels against measurement, here or in the notes, used r²SCAN's step from the supercell's highest filled level to the valence-band top. None was repeated with the hybrid's own step, which is used here. That step is calculated in our DFT code, and is taken to be the same in VASP."}, "notes": ["Only the nearest neighbours are listed, so longer bonds may be left out.", "A shallow level's depth isn't the hybrid's own, since the model takes its mass and permittivity from the study in r²SCAN.", "The remaining notes are on the crystal's structure and ground state.", "r²SCAN puts Cu's and Ag's filled d levels too high, so such a compound's gap is typically 0.6 to 1.1 eV too narrow, and can close."], "values": {"host_band_gap_eV": 1.25, "stable_charges": [0, -1], "transition_levels": [{"charges": "0/-1", "above_valence_band_eV": 0.04, "below_conduction_band_eV": 1.21, "kind": "shallow acceptor"}]}, "structure": {"cell": {"a": 13.78, "c": 9.332}, "sites": [["Cu", "9b", 0.0347, 0.5964, 0], ["Cu", "9b", 0.0515, 0.1551, 0.6728], ["Hg", "9b", 0.109, 0.3638, 0.9971], ["As", "3a", 0, 0, 0.3093], ["As", "9b", 0.1698, 0.1164, 0.9906], ["S", "9b", 0.0386, 0.6099, 0.754], ["S", "9b", 0.0588, 0.1665, 0.4266], ["S", "9b", 0.11, 0.3448, 0.7197], ["S", "9b", 0.1933, 0.1295, 0.7486]], "relaxed_in": "r²SCAN", "starting_structure": "a measured one from the Crystallography Open Database"}, "ground_state": {"method": "r²SCAN", "program": "our DFT code", "energy_above_hull_meV_per_atom": 29, "magnetic_order": "none"}, "notes_on_the_results": {"notes": ["Charges from +1 to −1 were calculated, in a supercell of 50 atoms whose images lie 10.1 Å apart. There, at one mean-value k-point, away from Γ, VASP relaxed twelve defect structures with PBEsol, and then, with r²SCAN, the best at each charge that the defect held. A relaxation stops, often at its first step in the second functional, once it is predicted to gain under 4 meV more in the first or 8 meV in the second, and that gain is counted. One that runs out of steps may have up to 50 meV left. The size correction (after Kumagai and Oba) uses a static permittivity of 15.3 to 15.5 by axis, from our DFT code's perturbation theory with r²SCAN. That functional gives this crystal a direct gap of only 0.53 eV, so the permittivity is a rough one, from a coarse k-mesh that avoids the points of high symmetry. Of three sites it is on the one that is lowest at a charge of −1, by 0.16 and 0.18 eV in PBEsol. Its other charges were started only there, and on another site its levels may differ. Of the four sites that S has, only three were calculated.", "VASP then ran HSE06 on two of the defect's structures and on the perfect cell, with the atoms held. Those are the states that were stable in r²SCAN or might become so, and the hybrid hasn't tested any other charge. The valence-band top is the perfect cell's highest level, moved by HSE06's own step from its k-point to the true top, and the gap of 1.2 eV is HSE06's by our DFT code. These values leave out spin–orbit coupling, which hardly changes the ground state's gap. The step from the perfect cell's highest filled level to the valence-band top is 0.28 eV, by two HSE06 runs in our DFT code on r²SCAN's structures: the perfect supercell at its one k-point, and the crystal's own cell on a k-mesh. Having only one k-point shifts that level, usually downwards through the exact exchange, and counting the step from it cancels that error.", "As the Fermi level rises through the gap, the defect's charge goes from 0 to −1. (0/−1) is shallow: no deeper state of its hole was found, and a hydrogen-like model with a calculated band mass of 0.72 free-electron masses binds it by roughly 0.041 eV. No positive state was found to be stable in the gap.", "Counting from the valence-band top, the study from r²SCAN's energies, in the same gap, has (0/−1) shallow, about 0.041 eV from the valence-band top by a hydrogen-like model.", "At a charge of −1, it has 1 As at 1.83 Å, 1 Cu at 2.02 Å and 2 Hg at 2.28 Å, where S had 1 As at 2.30 Å, 1 Cu at 2.36 Å and 2 Hg at 2.59 Å."]}, "run_times": {"this_property": ["Our DFT code, HSE06 single point with band energies (25 atoms, 28 k-points, bands at 2 k-points): 4.8 min on 16 vCPUs (AMD EPYC).", "Our DFT code, r²SCAN single point with band energies (25 atoms, 54 k-points, bands at 4 k-points): 15 s on 16 vCPUs (AMD EPYC).", "Our DFT code, r²SCAN DFPT permittivity and Born charges with their ground state (25 atoms, 3×3×3 k-mesh): 11 min on 16 vCPUs (AMD EPYC).", "Our DFT code, r²SCAN DFPT Γ-point phonons with their ground state (25 atoms, 3×3×3 k-mesh): 2.9 min on 16 vCPUs (AMD EPYC).", "pydefect, finite-size charge corrections, 12 runs: 2 to 3 s each on 4 vCPUs, summing to 27 s.", "Our DFT code, HSE06 single point of the perfect supercell for the step to the valence-band top (50 atoms, 1 k-point): 32 s on 16 vCPUs (Intel Xeon).", "Our DFT code, HSE06 single point with band edges for the step to the valence-band top (25 atoms, 64 k-points): 1.9 min on 16 vCPUs (Intel Xeon).", "Its runs, timed or not, include those on the perfect crystal, and the semilocal search for the defect's structures."]}}